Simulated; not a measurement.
{"formula": "Cr2Ni9Rh", "space_group": "P4/mmm", "property": "optical response and colour of a metal", "method": {"name": "r²SCAN", "program": "dft", "known_error": "In our tests on 21 metals, its reflectance near 633 nm missed the measured one by 4 percentage points in the median, but by 19 to 28 in copper, TiN and AuAl₂, and in an earlier test by 38 in VN."}, "notes": ["The spectrum is that of independent particles, without local fields or spin–orbit coupling. The free electrons' damping isn't calculated, but taken as 0.1 eV. The transitions between bands are smeared by 0.1 eV, and their lifetimes, which would smooth peaks and dips, are left out.", "A reflectance is a flat surface's at normal incidence, and the colour is that of its mirror reflection in daylight. They and ε are means over polarisations. The film is free-standing and has that mean ε, and the sunlight is AM1.5G. The sphere is far smaller than the wavelength, and a value for a range is a mean over photon energy.", "These are the figures of the magnetic order that is given, and can change much with that order. The plasma energy and colour can be far off if the moments are false.", "The lowest plasmon is taken as the first energy at which ε₁ rises through zero with an ε₂ under 2, or under 5 if that zero is sharp.", "The remaining notes are on the crystal's structure and ground state.", "r²SCAN puts the magnetic metals Cr, Fe and Co too low in energy beside many of their compounds, so one that has been made can seem unstable, most of all where that element is among its competing phases.", "r²SCAN can give a metal moments that are too large, or that the real one lacks, and can choose the wrong order."], "caution": "The crystal's structure or ground state is in some doubt; see the notes after the results.", "values": {"unscreened_plasma_energy_of_free_electrons_eV": 3.98, "least_unscreened_plasma_energy_over_polarisations_eV": 3.25, "polarisation_of_plasmon_and_onset": "across c", "lowest_plasmon_eV": null, "interband_onset_eV": null, "reflectance_percent": {"450 nm": 64, "550 nm": 62, "633 nm": 65, "650 nm": 65}, "permittivity_at_633_nm": {"ε1": -9.5, "ε2": 25}, "interband_ε2": {"0.5 eV": 102, "0.75 eV": 70, "1 eV": 62, "1.25 eV": 49, "1.5 eV": 37, "2 eV": 24, "3 eV": 16, "5 eV": 5.6}, "plasmonic_quality_−ε1/ε2_at_633_nm": 0.38, "colour_CIELAB": {"L*": 83, "a*": 1, "b*": -1, "C*": 2}, "sunlight_absorbed_by_an_opaque_piece_percent": 31, "daylight_through_a_10_nm_film_percent": 18, "width_of_hyperbolic_range_eV": 0.0, "absorption_of_a_small_sphere_in_water_um2_per_um3": {"400 to 700 nm": 12, "700 to 1350 nm": 3.2}, "mean_interband_ε2_from_800_to_2500_nm": 61}, "structure": {"cell": {"a": 3.556, "c": 10.717}, "sites": [["Cr", "2g", 0, 0, 0.3374], ["Ni", "1c", 0.5, 0.5, 0], ["Ni", "2e", 0, 0.5, 0.5], ["Ni", "2h", 0.5, 0.5, 0.3339], ["Ni", "4i", 0, 0.5, 0.1679], ["Rh", "1a", 0, 0, 0]], "relaxed_in": "r²SCAN", "starting_structure": "a calculated one from the Alexandria database"}, "ground_state": {"method": "r²SCAN", "program": "dft", "energy_above_hull_meV_per_atom": 64, "magnetic_order": "ferromagnetic"}, "notes_on_the_results": {"notes": ["The free electrons' plasma energy is 3.98 eV (4.3 across c and 3.2 along c). The plasmon is given for light polarised across c, where the crystal conducts best. That polarisation's ε₁ first rises through zero at 10.47 eV, but with an ε₂ of 2.1 that is too damped to count as a plasmon. With such a loss a zero counts only if its width is under a fifth of its energy, and this one's width is 6.31 eV. That polarisation has no plasmon up to 24 eV.", "For light polarised across c, the ε₂ of the transitions between bands is already over 1 at 0.3 eV, the lowest energy that is looked at, so no onset is given.", "At 633 nm, depending on the polarisation, it reflects 63% across c and 68% along c, a contrast of 5 points.", "The absorption of a small sphere of it in water has no strong, clear peak between 0.5 and 5 eV, but rises to 93 μm² per μm³ by 5 eV. The sphere's plasmon needs ε₁ near −3.5 and a small ε₂.", "The remaining notes are on the crystal's structure and ground state.", "The ground state leaves out spin–orbit coupling, which is strong on Rh, and can change or remove the moments, and with them the order and any gap."]}, "run_times": {"this_property": ["r²SCAN single point with independent-particle optics (12 atoms, 726 k-points, 363-point k-mesh for the optics, 216 bands, k·p interpolation between the k-points, spin-polarised): 1.9 min on 16 vCPUs (Intel Xeon)."]}}